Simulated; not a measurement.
{"formula": "BaCeNiSe4", "space_group": "P2_1/m", "property": "electric field gradients and quadrupole couplings", "method": {"name": "r²SCAN+rVV10", "program": "our DFT code", "known_error": "In our tests on 74 crystals, none a known magnet or with a U, 83 quadrupole couplings lay typically 10% from the measured ones, but small ones can be far off, and in four salts with nearly degenerate d orbitals Fe's Mössbauer splittings were mostly 1.6 to 3 times too large."}, "notes": ["The gradients are for atoms at rest. Vzz is the tensor's principal value of largest size. A coupling is the size of eQVzz/h, for the isotope's tabulated quadrupole moment Q (Stone, IAEA, INDC(NDS)-0833, 2021). A site's number counts its element's sites in the structure's order.", "Spin–orbit coupling is left out, which can move the gradients at and beside Ce. In our tests it moved some heavy elements' by next to nothing, and Bi's in Bi₂Se₃ by over half.", "The gradient at Ni is less sure than the known error says. In our repeats of gradients over 0.3 × 10²¹ V/m² that passed our other checks, our DFT code's and VASP's sizes differed by over a quarter at 17 of 48 sites of Ni and 12 of 44 of Ir, against 4% of all others.", "The gradients are those of the magnetic state, whose order, uneven filling of the orbitals or slight distortion can give a site a gradient or an asymmetry that the structure's symmetry forbids. Where it makes a site's atoms differ, the largest is given. An NQR line leaves out the hyperfine field of that order, which would split it.", "The remaining notes are on the crystal's structure and ground state.", "r²SCAN leaves the 4f electron of trivalent Ce at the Fermi level, which can make an insulator a metal. A partly filled 4f shell has several states in r²SCAN, and a calculation can end in one that is up to 0.1 eV per atom above the lowest.", "Without a U, r²SCAN+rVV10 can turn an insulating sulfide or selenide with moments into a metal, as r²SCAN did GaV₄S₈ in our tests, though most such metals had no gap in HSE06 either.", "r²SCAN+rVV10 can give a metal moments that are too large, or that the real one lacks, and can choose the wrong order."], "caution": "Some of these results are doubtful; see the notes after them.", "structure": {"cell": {"a": 7.064, "b": 6.096, "c": 8.916, "beta": 108.3}, "sites": [["Ba", "2e", 0.2396, 0.25, 0.4336], ["Ce", "2e", 0.2378, 0.25, 0.9408], ["Ni", "2e", 0.7407, 0.25, 0.8071], ["Se", "2e", 0.9093, 0.25, 0.0807], ["Se", "2e", 0.9273, 0.25, 0.6328], ["Se", "4f", 0.4869, 0.5062, 0.7742]], "relaxed_in": "r²SCAN+rVV10", "starting_structure": "a calculated one from the Alexandria database"}, "values": {"sites": {"Ba": {"Vzz_1e21_V_per_m2": 6.11, "asymmetry": 0.5, "Vzz_axis": "at 53° to its shortest bond (to Se)", "isotope": "137Ba", "quadrupole_coupling_size_MHz": 34.9, "highest_NQR_line_MHz": 18.1}, "Ce": {"Vzz_1e21_V_per_m2": null}, "Ni": {"Vzz_1e21_V_per_m2": 7.86, "asymmetry": 0.42, "isotope": "61Ni", "quadrupole_coupling_size_MHz": 30.8, "highest_NQR_line_MHz": 15.8}, "Se1": {"Vzz_1e21_V_per_m2": 8.29, "asymmetry": 0.72}, "Se2": {"Vzz_1e21_V_per_m2": 7.4, "asymmetry": 0.5}, "Se3": {"Vzz_1e21_V_per_m2": 27.4, "asymmetry": 0.18}}}, "ground_state": {"method": "r²SCAN+rVV10", "program": "our DFT code", "energy_above_hull_meV_per_atom": 53, "magnetic_order": "antiferromagnetic"}, "notes_on_the_results": {"notes": ["In 10²¹ V/m², Vzz comes out as +7.75 (asymmetry 0.55) at Ce. That isn't given as a value, since the f shell may be partly filled, and this calculation can't be relied on for which of its orbitals are filled.", "At Ni, Se1, Se2 and Se3, a coarser mesh of k-points may change the gradient by up to a quarter, or by 0.04 × 10²¹ V/m² where it is small."]}, "run_times": {"this_property": ["Our DFT code, r²SCAN+rVV10 single point with electric field gradients, 2 runs (14 atoms, spin-polarised): 9.3 min (252 k-points) and 19 min (528 k-points) on 16 vCPUs (Intel Xeon)."]}}